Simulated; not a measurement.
{"formula": "LiLuCu2As2", "space_group": "P-3m1", "property": "orbital make-up of the electronic states", "method": {"name": "r²SCAN, with Löwdin's projections of the states", "program": "our DFT code", "known_error": "In our tests on 61 crystals, our DFT code and VASP agreed within 0.05 eV on a centre and 1 point on a share nine times in ten, but another choice of orbitals often changes a share by 10 to 60% of itself, and typically moves a centre by 0.1 eV, or by 0.3 for an early metal's d and 0.7 for a metal's p."}, "notes": ["Our DFT code projects the states on free atoms' orbitals, made orthogonal by Löwdin's method, and our own script averages over energy, so counts and shares are approximate.", "A shell's centre is the mean energy of the middle 80% of its filled states, over all its element's atoms, and its marks are the means around their 10% and 90% points. Its count includes its share of the bonds, so a formally empty shell has one too.", "Energies are from the Fermi level, and states are counted down to −12 eV, or −17 for Lu 5d, As 4s and As 4p. A shell may have gaps between its marks, so its centre is a mean and needn't be a level. Weight in a distant band can pull a mark far out, and the centre too.", "Densities of states are of both spins, and are converged to about 5%, except beside narrow peaks and in dips. Those at the Fermi level are averaged over about 0.1 eV, so beside a steep edge they take in its tail.", "The rest of the states lies in shells that aren't named, such as most elements' outer s, or in no orbital, as between the atoms. Most metals' empty p shells aren't projected on, so their neighbours' counts and shares take in part of that weight.", "The d shell of Lu is wide enough to take in part of the neighbours' states, so its weight in the filled states and at the Fermi level can be too high.", "r²SCAN puts Lu's filled 4f levels too high, so their centre is too shallow.", "These states are calculated without spin–orbit coupling, which would split Lu 4f."], "structure": {"cell": {"a": 4.077, "c": 6.641}, "sites": [["Li", "1a", 0, 0, 0], ["Lu", "1b", 0, 0, 0.5], ["Cu", "2d", "1/3", "2/3", 0.1709], ["As", "2d", "1/3", "2/3", 0.7533]], "relaxed_in": "r²SCAN", "starting_structure": "a calculated one, made by putting other elements into a structure from the Materials Project or the Crystallography Open Database and relaxing it with the learned potential PET-OMat"}, "values": {"filled_shells": {"Lu 5d": {"electrons_per_atom": 2.2, "centre_eV": null, "lower_mark_eV": null, "upper_mark_eV": -1.4}, "Lu 4f": {"electrons_per_atom": 14.0, "centre_eV": -5.93, "lower_mark_eV": -6.0, "upper_mark_eV": -5.9}, "Cu 3d": {"electrons_per_atom": 9.7, "centre_eV": -3.71, "lower_mark_eV": -4.9, "upper_mark_eV": -2.4}, "As 4s": {"electrons_per_atom": 1.6, "centre_eV": -12.25, "lower_mark_eV": -12.9, "upper_mark_eV": -8.3}, "As 4p": {"electrons_per_atom": 4.2, "centre_eV": -4.17, "lower_mark_eV": -6.4, "upper_mark_eV": -1.4}}, "states_at_the_fermi_level_per_eV_per_atom": 0.044, "mean_states_per_eV_per_atom_in_ranges_from_the_fermi_level": {"−1.5 to 0 eV": 0.2, "−0.3 to 0 eV": 0.038, "0 to 0.3 eV": 0.052, "0 to 1.5 eV": 0.21}, "shares_at_the_fermi_level_percent": {"Lu 5d": 41, "As 4p": 33, "Cu 3d": 14, "As 4s": 1, "the rest": 11}, "states_at_the_fermi_level_per_eV_per_atom_of_its_element": {"Lu 5d": 0.11, "Lu 4f": 0.0, "Cu 3d": 0.018, "As 4s": 0.001, "As 4p": 0.043}}, "ground_state": {"method": "r²SCAN", "program": "our DFT code", "energy_above_hull_meV_per_atom": 28, "magnetic_order": "none"}, "notes_on_the_results": {"notes": ["Part of Lu 5d lies far down, among the s bands, which pull its lower mark down to −11.0 eV, and can pull its centre too, which comes out at −4.18 eV, so neither is given as a value.", "Within 1.5 eV of the Fermi level the density of states, per eV and atom and averaged over about 0.1 eV, is highest (0.51) at the lower end of that range. Within 1.5 eV of the Fermi level it is lowest (0.032) at −0.10 eV."]}, "run_times": {"this_property": ["Our DFT code, r²SCAN single point with density of states (6 atoms, 600 k-points, 3,610-point k-mesh for the density of states): 16 s on 16 vCPUs (Intel Xeon)."]}}